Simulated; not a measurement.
{"formula": "Sc3RuSi3", "space_group": "C2/m", "property": "Bader charges", "method": {"name": "r²SCAN, with Bader's analysis of the density", "program": "our DFT code", "known_error": "In our tests on over 100 crystals, our DFT code's and VASP's mean charges of an element differed by 0.01 e in the median, and by about 0.3 e at most, in perchlorates, where our DFT code's match a calculation with all the electrons."}, "notes": ["Sites are numbered by element in the order of the structure's list, and are given only where an element's atoms differ by 0.05 e or more.", "A Bader charge is not an oxidation state: in a salt it's usually smaller, and in an alloy it also counts how the atoms share the space.", "Our own script averages the atoms' charges, and gives any maximum of the density on a bond between two like atoms of a non-metal or metalloid to those atoms.", "Electrons between the atoms, as in an electride, count as an atom's unless the density has a maximum there."], "caution": "The crystal's structure or ground state is in some doubt; see the notes after the results.", "structure": {"cell": {"a": 10, "b": 4.038, "c": 12.901, "beta": 110.47}, "sites": [["Sc", "4i", 0.0194, 0, 0.3744], ["Sc", "4i", 0.1011, 0, 0.9211], ["Sc", "4i", 0.2415, 0, 0.2264], ["Ru", "4i", 0.2536, 0, 0.5888], ["Si", "4i", 0.3686, 0, 0.4552], ["Si", "4i", 0.3834, 0, 0.926], ["Si", "4i", 0.4571, 0, 0.7644]], "relaxed_in": "r²SCAN", "starting_structure": "a calculated one from the Alexandria database"}, "values": {"mean_charges_e": {"Sc": 1.52, "Ru": -1.52, "Si": -1.01}, "charges_of_unlike_sites_e": {"Sc1": 1.57, "Sc2": 1.47, "Sc3": 1.52, "Si1": -0.11, "Si2": -1.52, "Si3": -1.41}, "mean_basin_volumes_Å3": {"Sc": 11.6, "Ru": 21.6, "Si": 21.8}}, "ground_state": {"method": "r²SCAN", "program": "our DFT code", "energy_above_hull_meV_per_atom": 9, "magnetic_order": "none"}, "notes_on_the_results": {"notes": ["The remaining notes are on the crystal's structure and ground state.", "The crystal lies 9 meV per atom above another structure of this formula, one from the Materials Project in space group Pnma."]}, "run_times": {"this_property": ["Our DFT code, r²SCAN single point with Bader charges (14 atoms, 441 k-points): 25 s on 16 vCPUs (AMD EPYC)."]}}